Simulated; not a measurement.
{"formula": "C20H10Cl2N2O2", "space_group": "P-1", "property": "Bader charges", "method": {"name": "r²SCAN+rVV10, with Bader's analysis of the density", "program": "our DFT code", "known_error": "In our tests on over 100 crystals, our DFT code's and VASP's mean charges of an element differed by 0.01 e in the median, and by about 0.3 e at most, in perchlorates, where our DFT code's match a calculation with all the electrons."}, "notes": ["Sites are numbered by element in the order of the structure's list, and are given only where an element's atoms differ by 0.05 e or more.", "A Bader charge is not an oxidation state: in a salt it's usually smaller, and in an alloy it also counts how the atoms share the space.", "Our own script averages the atoms' charges, and gives any maximum of the density on a bond between two like atoms of a non-metal or metalloid to those atoms."], "caution": "The crystal's structure or ground state is in some doubt; see the notes after the results.", "structure": {"cell": {"a": 3.732, "b": 5.75, "c": 16.685, "alpha": 84.47, "beta": 83.89, "gamma": 90.22}, "sites": [["C", "2i", 0.0182, 0.4104, 0.2245], ["C", "2i", 0.0617, 0.3178, 0.3039], ["C", "2i", 0.0581, 0.5663, 0.6303], ["C", "2i", 0.0717, 0.3959, 0.076], ["C", "2i", 0.1071, 0.3868, 0.9307], ["C", "2i", 0.1529, 0.2896, 0.1553], ["C", "2i", 0.1554, 0.3726, 0.7871], ["C", "2i", 0.1739, 0.2861, 0.0068], ["C", "2i", 0.2212, 0.3488, 0.6442], ["C", "2i", 0.2704, 0.25, 0.7204], ["H", "2i", 0.0257, 0.6383, 0.5692], ["H", "2i", 0.1922, 0.1508, 0.3126], ["H", "2i", 0.3094, 0.1203, 0.0134], ["H", "2i", 0.3505, 0.1259, 0.8674], ["H", "2i", 0.4003, 0.0835, 0.7305], ["O", "2i", 0.3312, 0.1075, 0.1621], ["N", "2i", 0.2135, 0.2793, 0.8627], ["Cl", "2i", 0.3731, 0.2, 0.5618]], "relaxed_in": "r²SCAN+rVV10", "starting_structure": "a measured one from the Crystallography Open Database"}, "values": {"mean_charges_e": {"C": 0.2, "H": 0.17, "O": -1.23, "N": -1.36, "Cl": -0.25}, "charges_of_unlike_sites_e": {"C1": -0.01, "C2": -0.01, "C3": 0.02, "C4": -0.01, "C5": 0.46, "C6": 0.96, "C7": 0.47, "C8": 0.0, "C9": 0.04, "C10": 0.05, "H1": 0.09, "H2": 0.08, "H3": 0.07, "H4": 0.51, "H5": 0.12}, "mean_basin_volumes_Å3": {"C": 9.2, "H": 5.2, "O": 15.9, "N": 12.8, "Cl": 30.1}}, "ground_state": {"method": "r²SCAN+rVV10", "program": "our DFT code", "energy_above_hull_meV_per_atom": 244, "magnetic_order": "none"}, "notes_on_the_results": {"notes": ["The remaining notes are on the crystal's structure and ground state.", "In our tests on crystals of molecules, so narrow a gap in r²SCAN+rVV10 was typically 25 to 40% narrower than HSE06's, which may itself be too narrow."]}, "run_times": {"this_property": ["Our DFT code, r²SCAN+rVV10 single point with Bader charges (36 atoms, 120 k-points): 26 s on 16 vCPUs (AMD EPYC)."]}}